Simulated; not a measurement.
{"step": "Ni(CH2CHCH2)2* → Ni(CH2CHCH2)(CH2CHCH)* + H*", "covered_by": "Al*, 12 in the cell, or 12.8 a nm²", "face": "NiAl(110)", "about": "Part of a network of reactions for the thermal atomic layer deposition of NiAl on itself. The slab was cut from the crystal at rev-vdW-DF2's lattice (a = 2.881 Å), and is 6.2 Å thick, with its lowest 50% of atoms held and Al and Ni outermost. In rev-vdW-DF2 it had the lowest surface energy of 8 endings of 5 low-index faces that aren't polar, each in its smallest cell, at chemical potentials midway between those of the film's equilibria with its two neighbouring solids. In rev-vdW-DF2's tests of this slab with Cl, CO and an adatom, a finer k-mesh than the energies' moved an energy of adsorption by up to 0.02 eV (1.2%), a wider cell (where the site was the same) by 0.01 eV (1.1%), and more held layers by 0.04 eV (2.9%), where the percentages are of those energies' mean size.", "method": "Plane-wave PAW DFT in our DFT code. rev-vdW-DF2 made the structures and vibrations, from starts that learned potentials proposed, and r²SCAN+rVV10, optB88-vdW and RPBE are single points on those structures. optB88-vdW is close kin to rev-vdW-DF2, so their agreement shows little. RPBE has no dispersion, so it binds large fragments too weakly, to the slab and to each other. A star marks what is adsorbed. Energies are electronic, with no zero-point energy unless they say so. PET-MAD ran with D3 dispersion. The slab is Al32Ni32, with its lowest 32 atoms held, in a cell of 0.94 nm² by 27.5 Å, with a dipole correction. Its k-mesh is 2×2 shifted for structures and 3×3 for energies, which are extrapolated from a Gaussian smearing of 0.2 eV. Each energy had a search for lower electronic states. rev-vdW-DF2's also tested for a magnet, and the other methods have spin only where it found one. In a bond or a structure the slab's atoms are marked (s) and the layer's (l), and z is from the slab's highest atom under the layer alone. Atoms count as bonded within 1.22 times the sum of their covalent radii plus 0.1 Å, and hollows of different stacking aren't told apart. Wavenumbers are with the slab held still, so by the reduced mass the stretch of a bond to one of its atoms is too low, by up to about half where that atom is much the lighter. The layer is held still too, so the stretch of a heavy atom's bond to one of its light atoms can be several times too low. The layer serves as the surface. Its atoms stay near their places in the lowest arrangement found in which all touch the slab, and none of the slab's moves by over about 1.8 Å. Each energy is taken against that layer alone. Whatever the equation names is added to the whole layer. Whether such a layer would form, or last at a process's temperature, isn't tested here. Each reactant and product is at its lowest found, in a cell of its own with the whole layer.", "the_layer_alone_in_rev-vdW-DF2": {"copies_by_their_bonds": {"Al to 2 Al and 2 Ni": 8, "Al to 2 Al": 4}, "contacts_of_bonding_length_between_copies": {"Al–Al": 24}}, "search": "The learned potential PET-MAD began 18 scans and 40 guesses with the bonds half made, and refined the lowest. DFT tried 2 of its lowest paths, and a lower one may exist. Moves between sites are taken to be faster than the step.", "known_errors": ["Against 15 barriers of small molecules on Ru, Rh, Ir and NiAl, derived from measurements (three are those of functionals that match molecular beams, one of them RPBE), the mean absolute error was 0.41 eV (46% of the mean size) in rev-vdW-DF2, 0.50 (55%) in r²SCAN+rVV10, 0.35 (39%) in optB88-vdW and 0.16 (18%) in RPBE. On average rev-vdW-DF2 put the 7 from the gas 0.56 eV (77%) too low, the 5 splittings on the surface 0.29 eV (31%) too low and the 3 recombinations 0.28 eV (22%) too high. In rev-vdW-DF2, 29 differences between them of over 0.2 eV (0.87 on average) were 58% off, and 86% had the right sign. So rev-vdW-DF2 missed our pass mark (0.2 eV and 25%, with differences under 50% off and 85% right in sign). RPBE met it. Trends between faces are barely tested. No measured case had a halogen, a precursor or a large ligand, or was on Mo or a silicide.", "In all 26 whole reactions that were checked against tabulated enthalpies (of metal halides, carbonyls and RuO₄), all four methods put the way from the gaseous precursor to the film too far uphill, by a mean 1.6 to 1.9 eV a molecule (47% to 57% of the mean size). Their spread doesn't show this error, and how it's shared among the steps is unknown.", "That check is of clean faces. Among spectators only two values were checked, water's binding among O on Ru and CO's barrier to burning among O on Rh (with 0.44 of a layer, against the measured 0.5), and the mean absolute error was 0.18 eV (20% of the mean size) in rev-vdW-DF2, 0.33 (37%) in r²SCAN+rVV10, 0.18 (21%) in optB88-vdW and 0.27 (30%) in RPBE. These are too few for a pass.", "A lower arrangement may exist. A fragment that is no step's reactant has seldom had such a start.", "Of 161 random states and tops on covered faces, a search twice as long from another seed found one lower by over 0.1 eV for 29 (18%), by 1.12 eV at most, and only a higher one for 25. It found one for 1 of the 2 that had none.", "In 14 random cases with no spin in the narrower cells, VASP's r²SCAN+rVV10 gave the saddles' heights over their two ends within 0.008 eV of this program's on average (1.0% of their mean size), and 0.04 eV at worst."], "outcome": "The top is a saddle that was converged on DFT's forces, with a negative curvature along its mode. DFT relaxations from its two sides gave the structures before and after it. Those could stop at 0.05 eV/Å, so either may be a shelf and no true minimum.", "top_above_the_reactants_eV": {"covered": {"rev-vdW-DF2": 0.97, "r²SCAN+rVV10": 0.96, "optB88-vdW": 1.01, "RPBE": 0.99, "range": "0.05 eV, 5% of their mean size (0.05 eV without RPBE)"}, "clean": {"rev-vdW-DF2": 0.64, "r²SCAN+rVV10": 0.57, "optB88-vdW": 0.77, "RPBE": 0.75}}, "top_above_the_free_molecule_eV": {"covered": {"rev-vdW-DF2": -1.02, "r²SCAN+rVV10": -1.09, "optB88-vdW": -1.08, "RPBE": 0.15, "range": "1.24 eV, 149% of their mean size (0.07 eV without RPBE)", "signs": "differ, but only by RPBE's"}, "clean": {"rev-vdW-DF2": -0.32, "r²SCAN+rVV10": -0.53, "optB88-vdW": -0.22, "RPBE": 1.31}}, "rise_of_the_top_from_the_clean_face_eV": {"rev-vdW-DF2": -0.7, "r²SCAN+rVV10": -0.56, "optB88-vdW": -0.86, "RPBE": -1.16, "range": "0.60 eV, 73% of their mean size (0.30 eV without RPBE)", "signs": "agree"}, "rates": {"about": "By transition-state theory, at kT/h over the highest in free energy of the top and the two sides, with no tunnelling, diffusion or count of equivalent paths. Where two fragments meet, a constant is per site, and is to be multiplied by both coverages. The adsorbate's atoms vibrate harmonically on a rigid slab, with imaginary modes and those under 50 cm⁻¹ raised to that, which understates the entropy of what is loosely bound. They leave out the layer's own vibrations and the entropy of its arrangements. The products apart have no energy here, so no rise to them is counted.", "°C": [200, 300, 400], "forward": {"rev-vdW-DF2_zero_point_change_to_the_top_eV": -0.22, "rev-vdW-DF2_prefactor_over_the_top_at_300_°C_per_s": "3.7e+12", "log10_rate_constant_per_s": {"rev-vdW-DF2": [4.5, 5.9, 7.0], "r²SCAN+rVV10": [4.6, 6.0, 7.1], "optB88-vdW": [4.1, 5.6, 6.7], "RPBE": [4.3, 5.8, 6.8], "range": [0.5, 0.4, 0.4], "range_without_RPBE": [0.5, 0.4, 0.4]}}, "from_the_gas": {"about": "Of an ideal gas that is trapped at every collision, and then either leaves or takes this step, on 15 sites a nm².", "collisions_per_site_and_s_at_10_Pa": [6800.0, 6200.0, 5700.0], "log10_chance_per_collision": {"rev-vdW-DF2": [0.0, 0.0, 0.0], "r²SCAN+rVV10": [0.0, 0.0, 0.0], "optB88-vdW": [0.0, 0.0, 0.0], "RPBE": [-5.1, -5.0, -4.9], "range": [5.1, 5.0, 4.9], "range_without_RPBE": [0.0, 0.0, 0.0]}}}, "in_rev-vdW-DF2": {"apart": {"Ni(CH2CHCH2)2*": "Ni to 4 Al; C to 1 Al (×2)", "H*": "H to 2 Al"}, "along_the_path": {"before": {"eV_against_the_top_on_the_structures_mesh": -0.93, "parting_C2–H3_Å": 1.09, "bonded": "Ni to 4 Al; C to 1 Al (×3)"}, "top": {"eV_against_the_top_on_the_structures_mesh": 0.0, "parting_C2–H3_Å": 1.45, "bonded": "Ni to 4 Al; C to 1 Al (×3); H to 2 Al"}, "after": {"eV_against_the_top_on_the_structures_mesh": -0.54, "parting_C2–H3_Å": 2.45, "bonded": "Ni to 4 Al; C to 1 Al (×3); H to 2 Al"}}, "at_the_top": {"bonds_to_the_slab_Å": {"Ni1–Al(l)": [2.31, 2.38, 2.48, 2.53], "C2–Al(l)": [2.47], "H3–Al(l)": [1.93, 1.98], "C7–Al(l)": [2.15], "C15–Al(l)": [2.01]}, "own_bonds_Å": {"Ni1–C2": 2.0, "C2–C5": 1.41, "C5–C7": 1.44, "Ni1–C10": 2.09, "Ni1–C13": 2.24, "C10–C13": 1.39, "C13–C15": 1.49}, "bader_charge_e": -3.41, "bader_charges_e": {"Ni1": -1.32, "C2": -0.35, "C5": -0.03, "C7": -0.53, "C10": -0.13, "C13": -0.11, "C15": -0.59}, "work_function_eV": {"the_layer_alone": 4.4, "with_it": 4.04}, "wavenumbers_cm-1": "987i 56 91 101 116 144 168 196 210 228 287 325 337 371 393 417 507 529 598 619 692 705 802 850 893 913 931 951 971 972 1036 1049 1126 1158 1197 1241 1258 1364 1384 1402 1425 1498 2941 2943 2961 2979 3020 3020 3027 3039 3113", "structure_Å": "Ni1 0.00 0.00 3.89; C2 -0.33 1.93 4.30; H3 -1.04 2.58 3.22; H4 -1.20 2.11 4.96; C5 0.72 2.83 4.55; H6 0.45 3.78 5.03; C7 2.10 2.72 4.16; H8 2.76 3.44 4.66; H9 2.53 1.70 4.21; C10 -0.38 -0.37 5.91; H11 -1.47 -0.29 6.00; H12 0.20 0.37 6.47; C13 0.21 -1.55 5.49; H14 -0.45 -2.37 5.20; C15 1.66 -1.85 5.54; H16 2.23 -1.12 6.13; H17 1.89 -2.87 5.87; Al(l) -1.47 0.91 2.36; Al(l) -0.48 -1.65 2.10; Al(l) 1.92 -1.62 3.56; Al(l) 1.30 0.58 1.98; Al(l) -2.29 3.43 1.94; Al(l) 2.36 3.26 2.10"}}, "notes": ["Ni(CH2CHCH2)2* is bound differently on the clean face (Ni to 2 Al and 2 Ni; C to 1 Al (×2)), so the two faces' values are of unlike states.", "The two faces' tops are bound in unlike ways, so their difference includes a change of path."], "doubts": ["Some of these results are doubtful; see the notes after them."], "notes_on_the_results": {"doubts": ["Ni(CH2CHCH2)2* moves an atom of the slab or the layer by 1.01 Å, so it doesn't simply lie on the face as that was cut.", "The top moves an atom of the slab or the layer by 1.05 Å, so it doesn't simply lie on the face as that was cut."]}, "run_times": ["a search for a fragment's layers with the learned potential PET-MAD (84 atoms): 852 s on 16 vCPUs (AMD EPYC).", "anneals by molecular dynamics, and relaxations with a learned potential, and not DFT (76 atoms): 113 s on one shared H100.", "relaxations with a learned potential, and not DFT (76 atoms): 1 s on one shared H100.", "rev-vdW-DF2 relaxation of a slab in our DFT code, 5 runs (76 atoms): 21 to 61 s each on 16 vCPUs (AMD EPYC).", "rev-vdW-DF2 single point on a slab in our DFT code, with a search for lower electronic states, 4 runs (76 to 93 atoms): 25 to 753 s each on 16 vCPUs (AMD EPYC, Intel Xeon).", "a search for a fragment's poses with the learned potential PET-MAD (93 atoms): 2,129 s on 16 vCPUs (Intel Xeon).", "a search for a step's saddles with the learned potential PET-MAD (93 atoms): 2,250 s on 16 vCPUs (Intel Xeon).", "rev-vdW-DF2 search for a saddle and its ends in our DFT code, with the learned potential PET-MAD choosing the steps (93 atoms): 1,433 s on 16 vCPUs (Intel Xeon).", "r²SCAN+rVV10 single point on a slab in our DFT code, with a search for lower electronic states, 2 runs (76 to 93 atoms): 127 to 308 s each on 16 vCPUs (Intel Xeon).", "optB88-vdW single point on a slab in our DFT code, with a search for lower electronic states, 2 runs (76 to 93 atoms): 31 to 54 s each on 16 vCPUs (AMD EPYC).", "RPBE single point on a slab in our DFT code, with a search for lower electronic states, 2 runs (76 to 93 atoms): 27 to 47 s each on 16 vCPUs (AMD EPYC, Intel Xeon).", "rev-vdW-DF2 force constants of an adsorbate by finite differences in our DFT code, 3 runs (93 atoms): 737 to 1,018 s each on 16 vCPUs (Intel Xeon)."]}